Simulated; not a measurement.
{"formula": "FeP2", "space_group": "Pnnm", "property": "spin–orbit splittings at the band edges", "method": {"name": "r²SCAN with spin–orbit coupling", "program": "dft", "known_error": "In our tests on 11 semiconductors with no atom heavier than tellurium, r²SCAN's split-off energies were typically 5% under the measured ones (in Carrier and Wei, arXiv:cond-mat/0403409), while its gaps are usually too narrow, and its spin splittings have had only one test against measurement (Sakano et al., arXiv:1205.3005)."}, "notes": ["The bands, and so the gap, were made self-consistent with spin–orbit coupling, with no atom moved.", "The crystal has an inversion, which with time reversal keeps every level twofold, so no band's spins are split.", "Coordinates of k are in the reciprocal axes of the conventional cell."], "structure": {"cell": {"a": 4.928, "b": 5.633, "c": 2.718}, "sites": [["Fe", "2a", 0, 0, 0], ["P", "4g", 0.1713, 0.3692, 0]], "relaxed_in": "r²SCAN", "starting_structure": "a calculated one from the Materials Project"}, "values": {"r²SCAN_gap_without_the_coupling_eV": 0.67, "r²SCAN_gap_with_the_coupling_eV": 0.65, "valence_top_at": "near k = (0, 0.5, 0.2)", "conduction_bottom_at": "near k = (0, 0, 0.27)", "valence_spin_splitting_meV": 0, "valence_spin_splitting_coefficient_α_eV_Å": 0, "conduction_spin_splitting_meV": 0, "conduction_spin_splitting_coefficient_α_eV_Å": 0}, "measured": ["The measured band gap is 0.37 eV, at an unstated temperature, taken here to be of the form with space group Pnnm (quoted by Wu et al., Journal of Physics: Condensed Matter, 2009).", "A measured gap includes the effects of vibrations and of spin–orbit coupling, which usually narrow it, and an optical one is lower again by the exciton's binding. Where the gap is indirect, a value that isn't said to be direct or indirect may be the lowest direct gap.", "Measured: band gap 0.4 eV (C18).", "Measured: band gap 0.37 eV."], "ground_state": {"method": "r²SCAN", "program": "dft", "energy_above_hull_meV_per_atom": 0, "magnetic_order": "none"}, "notes_on_the_results": {"notes": ["Without the coupling, neither edge is a threefold level that lies clear of the other bands, so no split-off energy is given.", "The remaining notes are on the crystal's structure and ground state.", "At its size, the gap in r²SCAN is typically 20 to 40% too narrow, by our tests, and can be under half the real one."]}, "run_times": {"this_property": ["r²SCAN+SOC single point with band energies (6 atoms, 200 k-points, with a search for the band edges): 40 s on 16 vCPUs (AMD EPYC)."]}}